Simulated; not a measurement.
{"formula": "CrP4", "space_group": "Cc", "property": "magnetic moments under pressure", "method": {"name": "r²SCAN, from cells of slightly less and more volume with the shape and atoms relaxed, at 0 K", "program": "dft", "known_error": "In our tests of r²SCAN on three strongly magnetic metals, the net moment's fall with pressure was within 12% of the measured one in two of them, but three times too small in YFe₂, and in 29 crystals whose d ln m/d ln V was 1 or more, another meta-GGA found no magnetic order in half, and typically differed by a factor of two in the rest."}, "notes": ["The remaining notes are on the crystal's structure and ground state.", "r²SCAN can give a metal moments that are too large, or that the real one lacks, and can choose the wrong order."], "values": {"log_moment_slope_with_log_volume": 2.86, "hydrostatic_bulk_modulus_GPa": 91.4}, "measured": ["Measured on CrP4 (C2/c): bulk modulus 132.3 GPa (powder, X-ray diffraction in a diamond anvil cell)."], "structure": {"cell": {"a": 5.193, "b": 10.81, "c": 11.2, "beta": 93.15}, "sites": [["Cr", "4a", 0, 0.1013, 0], ["Cr", "4a", 0.2371, 0.2396, 0.2361], ["P", "4a", 0.0404, 0.1019, 0.7888], ["P", "4a", 0.0474, 0.4092, 0.7686], ["P", "4a", 0.1888, 0.4444, 0.9603], ["P", "4a", 0.1911, 0.2436, 0.4502], ["P", "4a", 0.3048, 0.0595, 0.5301], ["P", "4a", 0.312, 0.2568, 0.0301], ["P", "4a", 0.4307, 0.1084, 0.7186], ["P", "4a", 0.4394, 0.4189, 0.7069]], "relaxed_in": "r²SCAN", "starting_structure": "a guess, made by putting other elements into another crystal's structure, and relaxing or resizing it with learned potentials"}, "ground_state": {"method": "r²SCAN", "program": "dft", "energy_above_hull_meV_per_atom": 0, "magnetic_order": "antiferromagnetic"}, "notes_on_the_results": {"notes": ["With 2% less and more volume (steps of 0.02 in ln V), and the shape and atoms relaxed, in the same magnetic order, the pressure changes by +1.90 and −1.75 GPa, which is a bulk modulus of 91.4 GPa. Each 1% of volume changes a by 0.24%, b by 0.32% and c by 0.43%, and the angles too.", "The integral of the spin density's size, which is 0.46 μB per atom, changes by −6.02% when squeezed and by +5.41% when stretched, so d ln m/d ln V is 2.86."]}, "run_times": {"this_property": ["r²SCAN relaxation in a fixed cell, 7 runs (20 atoms, 320 k-points, spin-polarised): from 2.2 min (4 steps) to 9.7 min (6 steps) on 16 vCPUs, summing to 42 min."]}}